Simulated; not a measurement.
{"formula": "Y2NiPt4Al3", "space_group": "P-4m2", "property": "optical response and colour of a metal", "method": {"name": "r²SCAN", "program": "dft", "known_error": "In our tests on 21 metals, its reflectance near 633 nm missed the measured one by 4 percentage points in the median, but by 19 to 28 in copper, TiN and AuAl₂, and in an earlier test by 38 in VN."}, "notes": ["The spectrum is that of independent particles, without local fields or spin–orbit coupling. The free electrons' damping isn't calculated, but taken as 0.1 eV. The transitions between bands are smeared by 0.1 eV, and their lifetimes, which would smooth peaks and dips, are left out.", "A reflectance is a flat surface's at normal incidence, and the colour is that of its mirror reflection in daylight. They and ε are means over polarisations. The film is free-standing and has that mean ε, and the sunlight is AM1.5G. The sphere is far smaller than the wavelength, and a value for a range is a mean over photon energy.", "The lowest plasmon is taken as the first energy at which ε₁ rises through zero with an ε₂ under 2, or under 5 if that zero is sharp. The strongest peak of energy loss can lie far higher. Over 8 eV ε₁ often grazes zero, so the plasmon can be many eV wide, and another zero could have counted. Its energy hasn't been tested against measurement."], "structure": {"cell": {"a": 4.051, "c": 10.81}, "sites": [["Y", "2g", 0, 0.5, 0.2401], ["Ni", "1a", 0, 0, 0], ["Pt", "1c", 0.5, 0.5, 0.5], ["Pt", "1d", 0, 0, 0.5], ["Pt", "2g", 0, 0.5, 0.8587], ["Al", "1b", 0.5, 0.5, 0], ["Al", "2g", 0, 0.5, 0.6328]], "relaxed_in": "r²SCAN", "starting_structure": "a calculated one from the Alexandria database"}, "values": {"unscreened_plasma_energy_of_free_electrons_eV": 3.92, "least_unscreened_plasma_energy_over_polarisations_eV": 2.97, "polarisation_of_plasmon_and_onset": "across c", "lowest_plasmon_eV": 15.82, "interband_onset_eV": null, "reflectance_percent": {"450 nm": 51, "550 nm": 58, "633 nm": 61, "650 nm": 62}, "permittivity_at_633_nm": {"ε1": -7.3, "ε2": 17}, "interband_ε2": {"0.5 eV": 85, "0.75 eV": 55, "1 eV": 35, "1.25 eV": 29, "1.5 eV": 24, "2 eV": 16, "3 eV": 7.5, "5 eV": 7.7}, "plasmonic_quality_−ε1/ε2_at_633_nm": 0.42, "colour_CIELAB": {"L*": 80, "a*": 0, "b*": 7, "C*": 7}, "sunlight_absorbed_by_an_opaque_piece_percent": 38, "daylight_through_a_10_nm_film_percent": 29, "width_of_hyperbolic_range_eV": 0.0, "absorption_of_a_small_sphere_in_water_um2_per_um3": {"400 to 700 nm": 24, "700 to 1350 nm": 5.1}, "mean_interband_ε2_from_800_to_2500_nm": 42}, "ground_state": {"method": "r²SCAN", "program": "dft", "energy_above_hull_meV_per_atom": 88, "magnetic_order": "none"}, "notes_on_the_results": {"notes": ["The free electrons' plasma energy is 3.92 eV (4.3 across c and 3.0 along c). The plasmon is given for light polarised across c, where the crystal conducts best. That polarisation's ε₁ first rises through zero at 3.14 eV, but with an ε₂ of 8.5 that is too damped to count as a plasmon. The lowest zero that is sharp, or has little loss, is the plasmon at 15.82 eV.", "Up to 8 eV, the mean ε₂ of the transitions between bands has a local peak of 10 at 4.4 eV. For light polarised across c, the ε₂ of the transitions between bands is already over 1 at 0.3 eV, the lowest energy that is looked at, so no onset is given. A clear window, in which it stays under 1 just above the plasmon, is looked for only where the plasmon lies under 5 eV.", "Between 0.5 and 5 eV, a small sphere of it in water absorbs with its most prominent peak at 3.00 eV, where its cross-section for each volume is 41 μm² per μm³ and ε is −2.4 + 5.6i for the polarisation that absorbs most. By 5 eV that cross-section has risen further, to 64. The sphere's plasmon needs ε₁ near −3.5 and a small ε₂.", "From 3.47 eV to 3.64 eV, ε₁ is negative for one polarisation and positive for another, and that is the widest of several such stretches. But to count as hyperbolic it has to be larger in size than ε₂ in both, and no such range is 0.05 eV wide. Within that stretch it comes nearest at 3.56 eV, where ε is −0.45 + 9.0i across c and 3.8 + 6.1i along c."]}, "run_times": {"this_property": ["r²SCAN single point with independent-particle optics (10 atoms, 324 k-points, 162-point k-mesh for the optics, 152 bands, k·p interpolation between the k-points): 2.8 min on 4 vCPUs (Intel Xeon)."]}}